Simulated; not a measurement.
{"material": "P-3m1 Ni₂In₃(01-11) on Pm-3m CoGa(110)", "family": "joints between two conductors", "design": {"substrate": "CoGa", "film": "Ni2In3", "fit": 1}, "method": "One abrupt interface between two stoichiometric slabs in vacuum, at 0 K, with the film strained to the substrate. Indices are on the axes of each space group's standard setting. Each crystal was relaxed beforehand in r²SCAN+rVV10 in VASP. The learned potential PET-MAD ranked its faces and endings, and with D3 chose the arrangement, and but for magnetic metals and some other magnets set the film's thinning and inner displacements and each slab's far face, which DFT holds as they are. r²SCAN+rVV10 in our DFT code (PAW, 480 eV, dipole correction) relaxed up to 6 Å on each side of the interface, and the same atoms of each slab alone, for up to three pairs of endings. The values are those of the pair with the highest work of separation less the cost of its two cuts, which is the potential's less what the bare slabs gain in DFT.", "check_against_measurements": {"summary": "The works were compared with published values for 30 pairs. The 6 pairs of solid elements, whose values rest on estimated surface energies, were 0.27 J/m² off (root mean square), but the 24 of a metal on a carbide, nitride or boride, mostly measured as liquid drops and then raised by 28% (the median by which the solid metals' calculated surface energies exceed their liquids' measured surface tensions), were 1.3 J/m² too high on average, and their differences hardly beat predicting none (1.15 against 1.26 J/m²). The work functions of 41 faces, nearly all of elements, were 0.31 eV off, and 0.11 eV too low on average. Works between other compounds, and the distance, are unchecked. About a fifth of the library was added after this comparison: most of its magnets, ordered alloys and semimetals, every crystal of over 24 atoms, and those with Pr, Nd or a noble gas.", "properties": {"work of separation": {"bar": "missed, with an error in a change of 1.18 J/m², against a bar of 0.45 and 1.44 for predicting no change", "least_change_taken_as_resolved": "1.45 J/m²"}, "contact potential": {"bar": "missed, with an error in a change of 0.41 eV, against a bar of 0.30 and 0.82 for predicting no change", "least_change_taken_as_resolved": "0.45 eV"}}}, "warnings": ["CoGa is taken to have no magnetic order, and so has no spin here, whether or not r²SCAN would give it a moment.", "Nothing tests how far the two crystals would react in time, or whether this interface could be grown. Other faces, endings or oxygen contents can give very different values."], "substrate": {"formula": "CoGa", "space_group": "Pm-3m", "lattice_lengths_A": [2.836, 2.836, 2.836], "face": "(110)", "cells_in_the_ending": 1, "outer_planes_before_relaxing": "CoGa, CoGa at 2.0 Å", "on_the_relaxed_bare_face": "each element's outermost atom lies at a depth of 0.0 Å for Ga and 0.3 Å for Co", "bare_work_function_eV": 4.99}, "film": {"formula": "Ni2In3", "space_group": "P-3m1", "lattice_lengths_A": [4.377, 4.377, 5.264], "face": "(01-11)", "cells_in_the_ending": 1, "outer_planes_before_relaxing": "In, Ni at 0.4 Å, In at 1.0 Å, Ni at 1.6 Å", "on_the_relaxed_bare_face": "each element's outermost atom lies at a depth of 0.0 Å for In and 0.4 Å for Ni", "note": "The lattice lengths are the unstrained crystal's, and the bare levels the strained film's.", "bare_work_function_eV": 4.31}, "fit": "2 cells of Ni₂In₃(01-11) on 5 of CoGa(110), with [1-213] along [1-1-2], in 56.9 Å² and 100 atoms; the film is strained by +3.6% and −3.3% in the plane and +0.4% along its normal", "values": {"work_of_separation_J_per_m2": 2.32, "shortest_distance_across_A": 2.33, "contact_potential_eV": -0.68}, "standard_errors": {}, "definitions": {"work_of_separation_J_per_m2": "The energy to part the interface into two relaxed slabs, with the film still strained.", "shortest_distance_across_A": "The shortest distance between an atom of the substrate and one of the film.", "contact_potential_eV": "The film's work function less the substrate's, on the bare faces that join."}, "search": ["the learned potential PET-MAD, with D3's dispersion, relaxed 32 placings, and has a work of separation of 2.42 J/m² for this one", "CoGa ends, before relaxing and in one cell of its face, in CoGa, CoGa at 2.0 Å", "Ni₂In₃ ends, before relaxing and in one cell of its face, in In, Ni at 0.4 Å, In at 1.0 Å, Ni at 1.6 Å"], "other_endings": [], "bonding": "shortest distance across 2.33 Å (Ni–Ga, the film's atom first); contacts within 1.17 times their covalent radii and 0.7 Å of both atoms' shortest: Ni–Ga 7.0 per nm² at 2.33–2.54 Å, In–Co 12.3 per nm² at 2.45–2.92 Å, Ni–Co 5.3 per nm² at 2.73–2.83 Å, In–Ga 8.8 per nm² at 2.77–3.03 Å", "structure": {"cell_A": [[-5.672, 4.01, 0.0], [-2.836, -8.021, 0.0], [0.0, 0.0, 38.4]], "symbols": "Co Ga Co Ga Co Ga Co Ga Co Ga Co Ga Co Ga Co Ga Co Ga Co Ga Co Ga Co Ga Co Ga Co Ga Co Ga Co Ga Co Ga Co Ga Co Ga Co Ga Co Ga Co Ga Co Ga Co Ga Co Ga Co Ga Co Ga Co Ga Co Ga Co Ga In Ni In Ni In In Ni In Ni In In Ni In Ni In In Ni In Ni In In Ni In Ni In In Ni In Ni In In Ni In Ni In In Ni In Ni In", "substrate_atoms": 60, "positions_from_the_learned_potential_A": [[-5.67, -2.01, 7.93], [-4.26, -4.01, 7.64], [-5.67, -4.01, 9.85], [-4.25, -2.01, 9.82], [-5.67, -2.01, 11.83], [-4.25, -4.01, 11.81], [-5.67, -4.01, 13.8], [-4.25, -2.0, 13.81], [-5.66, -2.0, 15.79], [-4.28, -4.01, 15.78], [-5.66, -4.04, 17.78], [-4.3, -2.0, 17.87], [-5.67, 2.01, 7.93], [-4.26, 0.0, 7.64], [-5.67, -0.0, 9.85], [-4.25, 2.0, 9.82], [-5.67, 2.0, 11.83], [-4.25, -0.0, 11.81], [-5.66, -0.0, 13.81], [-4.26, 2.0, 13.83], [-5.66, 2.0, 15.81], [-4.24, 0.01, 15.86], [-5.69, 0.0, 17.77], [-4.3, 2.06, 17.99], [-2.84, -2.01, 7.93], [-1.42, -4.01, 7.64], [-2.84, -4.01, 9.85], [-1.42, -2.01, 9.82], [-2.84, -2.01, 11.83], [-1.42, -4.01, 11.81], [-2.83, -4.01, 13.8], [-1.41, -2.0, 13.82], [-2.84, -1.99, 15.79], [-7.07, 0.01, 15.79], [-2.84, -3.96, 17.66], [-1.41, -2.02, 17.9], [-2.84, 2.01, 7.93], [-1.42, 0.0, 7.64], [-2.84, -0.0, 9.85], [-4.25, -6.02, 9.82], [-2.84, 2.0, 11.83], [-1.42, -0.0, 11.81], [-2.84, -0.0, 13.81], [-4.26, -6.02, 13.82], [-2.84, 1.99, 15.81], [-1.45, -0.0, 15.81], [-2.84, 0.02, 17.89], [-4.15, -5.99, 17.83], [-2.84, -6.02, 7.93], [-7.09, -4.01, 7.64], [-5.67, 4.01, 9.85], [-7.09, -2.01, 9.82], [-2.84, -6.02, 11.83], [-7.09, -4.01, 11.81], [-2.84, -8.02, 13.81], [-7.08, -2.0, 13.81], [-2.83, -6.01, 15.76], [-7.06, -4.02, 15.79], [-5.67, 4.0, 17.64], [-7.08, -2.08, 17.82], [-2.56, -6.6, 30.76], [-6.1, -1.04, 30.25], [-5.35, -3.51, 30.12], [-4.89, -5.89, 29.25], [-2.59, -4.38, 28.88], [-5.51, -1.2, 27.76], [-4.64, -3.7, 27.38], [-3.98, -6.15, 26.79], [-1.93, -4.58, 26.16], [-6.69, -3.07, 25.81], [-4.01, -3.92, 24.66], [-3.13, -6.41, 24.34], [-6.68, -0.82, 23.83], [-5.97, -3.3, 23.07], [-5.21, -5.83, 22.51], [-2.45, -6.54, 21.78], [-5.88, -1.16, 21.5], [-4.3, 0.3, 20.22], [-5.45, -5.9, 19.75], [-1.98, -4.38, 19.91], [-1.14, -2.59, 30.76], [-4.68, 2.97, 30.25], [-3.93, 0.5, 30.12], [-3.47, -1.87, 29.25], [-1.17, -0.37, 28.88], [-4.1, 2.82, 27.76], [-3.22, 0.31, 27.38], [-2.56, -2.14, 26.79], [-0.51, -0.57, 26.16], [-5.28, 0.94, 25.81], [-2.59, 0.14, 24.65], [-1.69, -2.36, 24.35], [-5.19, 3.17, 23.76], [-4.61, 0.7, 23.04], [-3.71, -1.8, 22.63], [-1.04, -2.44, 21.76], [-4.52, 2.97, 21.23], [-5.35, -3.42, 20.33], [-3.0, -2.0, 19.88], [-1.1, -0.09, 19.97]], "relaxed_positions_A": [[-5.67, -2.01, 7.93], [-4.26, -4.01, 7.64], [-5.67, -4.01, 9.85], [-4.25, -2.01, 9.82], [-5.67, -2.01, 11.83], [-4.25, -4.01, 11.81], [-5.67, -4.01, 13.81], [-4.25, -2.0, 13.82], [-5.66, -2.01, 15.8], [-4.28, -4.01, 15.8], [-5.66, -4.05, 17.79], [-4.3, -2.0, 17.89], [-5.67, 2.01, 7.93], [-4.26, 0.0, 7.64], [-5.67, -0.0, 9.85], [-4.25, 2.0, 9.82], [-5.67, 2.0, 11.83], [-4.25, 0.0, 11.81], [-5.66, 0.0, 13.82], [-4.26, 2.0, 13.83], [-5.67, 2.01, 15.82], [-4.25, 0.01, 15.88], [-5.7, -0.01, 17.8], [-4.31, 2.06, 18.0], [-2.84, -2.01, 7.93], [-1.42, -4.01, 7.64], [-2.84, -4.01, 9.85], [-1.42, -2.01, 9.82], [-2.84, -2.01, 11.83], [-1.42, -4.01, 11.81], [-2.84, -4.01, 13.81], [-1.41, -2.0, 13.83], [-2.84, -1.99, 15.81], [-7.07, 0.01, 15.81], [-2.85, -3.96, 17.68], [-1.41, -2.02, 17.91], [-2.84, 2.01, 7.93], [-1.42, 0.0, 7.64], [-2.84, -0.0, 9.85], [-4.25, -6.02, 9.82], [-2.84, 2.0, 11.83], [-1.42, 0.0, 11.81], [-2.84, -0.0, 13.82], [-4.27, -6.02, 13.82], [-2.85, 1.99, 15.83], [-1.45, -0.0, 15.83], [-2.84, 0.02, 17.91], [-4.16, -5.99, 17.84], [-2.84, -6.02, 7.93], [-7.09, -4.01, 7.64], [-5.67, 4.01, 9.85], [-7.09, -2.01, 9.82], [-2.84, -6.02, 11.83], [-7.09, -4.01, 11.81], [-2.84, -8.02, 13.82], [-7.08, -2.0, 13.82], [-2.84, -6.0, 15.77], [-7.07, -4.02, 15.81], [-5.67, 4.0, 17.67], [-7.08, -2.07, 17.83], [-2.53, -6.61, 30.8], [-6.07, -1.05, 30.3], [-5.32, -3.52, 30.17], [-4.86, -5.89, 29.29], [-2.56, -4.39, 28.92], [-5.49, -1.2, 27.8], [-4.61, -3.71, 27.43], [-3.95, -6.16, 26.84], [-1.9, -4.58, 26.2], [-6.67, -3.08, 25.85], [-3.99, -3.93, 24.7], [-3.11, -6.42, 24.38], [-6.66, -0.83, 23.86], [-5.97, -3.31, 23.1], [-5.2, -5.83, 22.55], [-2.46, -6.55, 21.82], [-5.89, -1.18, 21.52], [-4.32, 0.3, 20.25], [-5.44, -5.91, 19.78], [-1.99, -4.38, 19.94], [-1.11, -2.6, 30.8], [-4.65, 2.97, 30.3], [-3.91, 0.49, 30.17], [-3.44, -1.88, 29.29], [-1.14, -0.38, 28.92], [-4.07, 2.81, 27.8], [-3.19, 0.3, 27.43], [-2.53, -2.15, 26.84], [-0.48, -0.57, 26.2], [-5.25, 0.93, 25.85], [-2.57, 0.13, 24.68], [-1.66, -2.37, 24.38], [-5.17, 3.16, 23.8], [-4.61, 0.71, 23.06], [-3.72, -1.8, 22.66], [-1.05, -2.44, 21.79], [-4.5, 2.96, 21.26], [-5.36, -3.41, 20.34], [-3.0, -1.99, 19.89], [-1.09, -0.09, 19.99]], "largest_force_eV_per_A": 0.018}, "run_times": ["structure search with the learned potential PET-MAD and D3 (100 atoms): 115 s on 16 vCPUs (AMD EPYC).", "r²SCAN+rVV10 relaxation of a slab in our DFT code, 3 runs (40 to 100 atoms): 51 to 230 s each on 16 vCPUs (AMD EPYC).", "r²SCAN+rVV10 single point of a slab in our DFT code, 3 runs (40 to 100 atoms): 51 to 340 s each on 16 vCPUs (AMD EPYC)."]}